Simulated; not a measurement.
{"formula": "Pr2CuO4", "space_group": "I4/mmm", "property": "lattice thermal conductivity", "of": {"temperature_K": 600}, "method": {"name": "the phonons' Boltzmann equation with three-phonon, four-phonon and isotope scattering but none by spins, and wave-like tunnelling between branches, on forces from r²SCAN", "program": "Our DFT code, phono3py 4.13 and FourPhonon 1.3, with our own scripts for the force constants", "known_error": "In our test of r²SCAN near 300 K on 7 crystals with such strongly damped phonons, it was typically a factor of 1.4 from the measured value, and mostly too low. None of those was a metal or a magnet, or held hydrogen."}, "notes": ["The conductivity is a mean over directions, for the perfect lattice as it is at 0 K, whether or not that survives to this temperature.", "The force constants were fitted to the forces in 50 randomly displaced supercells, with Born charges found by perturbation theory in our DFT code with PBEsol+U, on the crystal as relaxed in that, with a U of 7 eV on Cu.", "The strongest bonds set the cubic forces' share, which says little of a loosely held atom.", "The carriers' medians are weighted by the heat that each mode carries, and that of the free path needn't be the product of the other two. These medians follow whichever modes still carry the heat, so more scattering can raise them.", "The carriers' speed along a direction is only its part that way, and the figures that name no direction are of the mean.", "Branches are counted from the lowest at each wavevector.", "The phonons' mesh has 1,690 wavevectors, and a listed mode's share of the heat is that of all its equivalent wavevectors together. The modes nearest Γ also stand for the longer waves that the mesh misses, so their shares, and those of the lowest frequencies, depend on the mesh.", "Tunnelling between branches is in the conductivity, and is left out of the shares of the heat and of the medians.", "The 4f levels of Pr, which scatter phonons and hold heat in a real crystal, are left out.", "An element's sites are numbered in the order in which the structure lists them.", "The heat capacity and the diffusivity too are the vibrations' alone.", "Wavevectors q are in the reciprocal axes of the conventional cell.", "Our tests of these vibrations against measurement had no crystal with a partly filled 4f shell in the core.", "The remaining notes are on the crystal's structure and ground state.", "Pr is calculated as trivalent, with its 4f electrons held in the core, so their moment and levels are left out. Its PAW file is pslibrary's, regenerated with an added f projector that was set by agreement with VASP.", "Pr's filled 4f level can really lie above the anions' bands, and narrow the gap greatly.", "r²SCAN can choose the wrong magnetic order, or give one to a crystal that really has none."], "caution": "Some of these results are doubtful; see the notes after them.", "values": {"conductivity_W_per_m_K": 3.7, "conductivity_by_axis_W_per_m_K": {"a": 4.5, "b": 4.5, "c": 2.1}, "isotopically_pure_conductivity_W_per_m_K": 3.7, "conductivity_in_100_nm_grains_W_per_m_K": 3.1, "conductivity_by_axis_within_one_100_nm_grain_W_per_m_K": {"a": 3.7, "b": 3.7, "c": 1.8}, "frequency_below_which_heat_is_carried_in_100_nm_grains_cm-1": {"50%": 111, "90%": 422}, "percent_of_heat_by_the_lowest_three_branches_in_100_nm_grains": 52, "lattice_thermal_diffusivity_mm2_per_s": 1.3, "isochoric_heat_capacity_MJ_per_m3_K": 2.82, "heat_carriers": {"median_free_path_nm": 5.0, "median_speed_km_per_s": 3.1, "median_lifetime_ps": 2.3, "percent_of_heat_capacity_that_carries_half_the_heat": 2.9}, "heat_carriers_along_the_best_direction": {"median_speed_km_per_s": 2.3, "median_lifetime_ps": 2.1, "percent_of_heat_capacity_that_carries_half_the_heat": 2.2}, "heat_carriers_along_the_worst_direction": {"median_speed_km_per_s": 2.1, "median_lifetime_ps": 3.2, "percent_of_heat_capacity_that_carries_half_the_heat": 0.52}, "frequency_below_which_heat_is_carried_cm-1": {"50%": 89, "90%": 412}, "percent_of_heat_by_frequency_cm-1": {"0 to 50": 27, "50 to 100": 28, "100 to 150": 14, "150 to 200": 7, "200 to 250": 3, "250 to 300": 1, "300 to 350": 1, "350 to 400": 7, "400 to 450": 8, "over 450": 4}, "percent_of_heat_by_branch": {"1": 12, "2": 31, "3": 19, "4": 3, "5": 4, "6": 2, "7 to 21": 30}, "modes_that_carry_the_most_heat": [{"branch": 2, "at": "q = (1/13, 0, 0)", "equivalent_wavevectors": 4, "frequency_cm-1": 27, "speed_km_per_s": 4.0, "lifetime_ps": 91, "percent_of_heat": 9.1}, {"branch": 2, "at": "q = (1/13, 0, 1/5)", "equivalent_wavevectors": 8, "frequency_cm-1": 30, "speed_km_per_s": 3.7, "lifetime_ps": 17, "percent_of_heat": 2.2}, {"branch": 3, "at": "q = (0, 0, 1/5)", "equivalent_wavevectors": 2, "frequency_cm-1": 31, "speed_km_per_s": 5.7, "lifetime_ps": 29, "percent_of_heat": 2.2}, {"branch": 3, "at": "q = (1/13, 1/13, 0)", "equivalent_wavevectors": 4, "frequency_cm-1": 61, "speed_km_per_s": 6.2, "lifetime_ps": 11, "percent_of_heat": 2.1}, {"branch": 3, "at": "q = (1/13, 0, 0)", "equivalent_wavevectors": 4, "frequency_cm-1": 39, "speed_km_per_s": 5.8, "lifetime_ps": 9.9, "percent_of_heat": 2.0}, {"branch": 1, "at": "q = (1/13, 0, 1/5)", "equivalent_wavevectors": 8, "frequency_cm-1": 29, "speed_km_per_s": 3.4, "lifetime_ps": 17, "percent_of_heat": 1.9}, {"branch": 3, "at": "q = (1/13, 1/13, 1/5)", "equivalent_wavevectors": 8, "frequency_cm-1": 63, "speed_km_per_s": 5.7, "lifetime_ps": 6.1, "percent_of_heat": 1.7}, {"branch": 3, "at": "q = (1/13, 0, 1/5)", "equivalent_wavevectors": 8, "frequency_cm-1": 45, "speed_km_per_s": 5.2, "lifetime_ps": 5.8, "percent_of_heat": 1.5}], "heat_capacity_weighted_anharmonic_linewidth_percent_of_frequency": 6.1, "cubic_forces_at_classical_thermal_displacements_percent_of_harmonic": 23, "four_phonon_percent_of_heat_carrying_phonons_scattering": 13, "tunnelling_percent_of_conductivity": 12}, "structure": {"cell": {"a": 3.975, "c": 12.43}, "sites": [["Pr", "4e", 0, 0, 0.3514], ["Cu", "2a", 0, 0, 0], ["O", "4c", 0, 0.5, 0], ["O", "4d", 0, 0.5, 0.25]], "relaxed_in": "r²SCAN", "starting_structure": "a measured one from the Crystallography Open Database"}, "ground_state": {"method": "r²SCAN", "program": "our DFT code", "energy_above_hull_meV_per_atom": 0, "magnetic_order_without_4f_moments": "antiferromagnetic"}, "notes_on_the_results": {"notes": ["The forces are those of the antiferromagnetic state that was calculated, at 0 K. Its spins then have less symmetry than the crystal, so the fit averages the force constants over their domains, and misses the harmonic forces by 1.1%. Heat that the spins carry is left out, and so is their scattering of phonons. That scattering would lower the lattice's part, above all where the spins are disordered. In our test at 300 K, MnF₂, MnO and MnTe, and NiO and Fe₂O₃ with a U, came out at 0.7 to 1.4 times their measured conductivities, but Cr₂O₃ at 3.4 times.", "The conductivity would be 14% higher without four-phonon scattering, and unchanged in the relaxation-time approximation.", "Our own correction for the longest sound waves, which phono3py's mesh samples poorly, gives 9% of the conductivity.", "The grains' walls are taken to scatter every phonon. The conductivity in grains includes 0.43 W/(m K) of tunnelling, which was calculated again with the walls' scattering added to the modes' widths. The values by axis within one grain include tunnelling.", "Tunnelling isn't calculated again for the mean values without four-phonon scattering and with one isotope of each element, but is held at 0.43 W/(m K).", "By the fitted force constants, the lowest optical mode at Γ is 124 cm⁻¹, moving the atoms mostly perpendicular to c, with 53% of its kinetic energy on Cu, 25% on O (23% on O1) and 22% on Pr; and the lowest mode of the waves that double the cell, at the zone-boundary point q = (0, 0, 1), is 55 cm⁻¹, moving the atoms mostly perpendicular to c, with 91% of its kinetic energy on Pr. A mode can be low because its atoms are heavy, so these shares needn't show which atom is held most loosely.", "At 600 K its phonons are strongly damped. Heat then also shifts their frequencies, which is left out, and can change the value by a third or more.", "A separate calculation of its harmonic spectrum, by frozen waves, found no imaginary mode at its own wavevectors.", "The remaining notes are on the crystal's structure and ground state.", "Without a U, the gap in r²SCAN of a compound with moments on an open d shell can be several times too narrow."]}, "run_times": {"this_property": ["Drawing of randomly displaced supercells: 1 s on 4 vCPUs (AMD EPYC).", "Our DFT code, r²SCAN single point, 54 runs (spin-polarised): from 34 s (56 atoms, 18 k-points) to 3.2 min (70 atoms, 60 k-points) on 16 vCPUs (AMD EPYC), summing to 62 min.", "Our DFT code, PBEsol+U single point, 6 runs (14 atoms, spin-polarised): from 8 s (36 k-points, light settings) to 32 s (256 k-points) on 4 vCPUs (AMD EPYC), summing to 98 s.", "Our DFT code, PBEsol+U search for the lowest filling of the orbitals, 2 runs (14 atoms, 3×3×3 k-mesh, spin-polarised, light settings): 8 to 11 s each on 4 vCPUs (AMD EPYC).", "Our DFT code, PBEsol+U relaxation (14 atoms, 96 k-points, spin-polarised, 7 steps): 37 s on 16 vCPUs (AMD EPYC).", "Our DFT code, PBEsol+U single point with band energies, 3 runs (14 atoms, 200 k-points, spin-polarised): from 11 s (bands at 49 k-points) to 15 s (bands at 128 k-points) on 16 vCPUs (AMD EPYC), summing to 37 s.", "Our DFT code, PBEsol+U DFPT permittivity and Born charges with their ground state (14 atoms, 200 k-points, 800-point k-mesh for the field's response in a reduced basis, spin-polarised): 5.3 min on 16 vCPUs (AMD EPYC).", "phono3py and FourPhonon, phonon Boltzmann transport with three-phonon scattering and randomly sampled four-phonon processes, after a fit of force constants to given forces (7 atoms, 1,690 three-phonon q-points): 6.4 min on 16 vCPUs (AMD EPYC).", "Together these used 20 vCPU-hours."]}}